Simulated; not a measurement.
{"formula": "CoGe", "space_group": "C2/m", "property": "plasma frequency and Fermi velocity", "method": {"name": "r²SCAN", "program": "The DFT code and BoltzTraP2 26.3.1", "known_error": "In our tests on 28 metals, its plasma frequencies missed the measured ones by 13% in the median and were mostly too high, most of all in the magnets Fe and FeSn, at 1.7 and 2.6 times the measured."}, "notes": ["BoltzTraP2 interpolated the bands from 4248 irreducible k-points. The sums over the Fermi surface are at 300 K, without spin–orbit coupling. The plasma frequency is Drude's, unscreened. All electrons are taken to have one mean free path λ, which isn't calculated. Correlations that make electrons heavier are left out.", "These are the figures of the magnetic order that is given, and can change much with that order.", "The remaining notes are on the crystal's structure and ground state.", "A crystal with this formula and space group has been made, but this one began from another, predicted structure, and needn't have the same arrangement of atoms.", "r²SCAN puts the magnetic metals Cr, Fe and Co too low in energy beside many of their compounds, so one that has been made can seem unstable, most of all where that element is among its competing phases.", "r²SCAN can give a metal moments that are too large, or that the real one lacks, and can choose the wrong order."], "caution": "The crystal's structure or ground state is in some doubt; see the notes after the results.", "structure": {"cell": {"a": 8.495, "b": 2.917, "c": 4.047, "beta": 103.25}, "sites": [["Co", "4i", 0.1128, 0, 0.299], ["Ge", "4i", 0.3786, 0, 0.1955]], "relaxed_in": "r²SCAN", "starting_structure": "a calculated one from the Alexandria database"}, "values": {"plasma_frequency_eV": 2.53, "rms_fermi_velocity_1e5_m_per_s": 2.1, "resistivity_times_mean_free_path_1e-16_ohm_m2": 21.2, "lowest_plasma_frequency_eV": 1.69, "highest_plasma_frequency_eV": 2.89, "resistivity_times_mean_free_path_along_best_axis_1e-16_ohm_m2": 15.9, "resistivity_times_mean_free_path_along_worst_axis_1e-16_ohm_m2": 39.9}, "ground_state": {"method": "r²SCAN", "program": "dft", "energy_above_hull_meV_per_atom": 175, "magnetic_order": "antiferromagnetic"}, "notes_on_the_results": {"notes": ["The plasma frequency is 2.89 eV at 3° from c, 2.83 along b and 1.69 at 3° from the normal to the bc plane, with a root mean square of 2.53. On their own k-mesh, these sums have 0.68 states per eV and atom at the Fermi level.", "The resistivity times λ is 15.9 × 10⁻¹⁶ Ω m² along b, 18.5 at 3° from c and 39.9 at 3° from the normal to the bc plane, with a harmonic mean of 21.2.", "The remaining notes are on the crystal's structure and ground state.", "The crystal lies 175 meV per atom above another structure of this formula, one built by analogy with a form of NiGe, in space group Pnma.", "Another structure of this formula, one from the Materials Project in space group P2_13, lies 90 meV per atom below the crystal."]}, "run_times": {"this_property": ["r²SCAN single point with band energies, 13 runs (8 atoms, 2,340 k-points, spin-polarised): from 26 s to 88 s (both of those: bands at 708 k-points) on 16 vCPUs, summing to 11 min.", "BoltzTraP2, band interpolation and Boltzmann transport, 3 runs (8 atoms, 14 bands): from 7 s (217 irreducible k-points) to 15 s (1,548 irreducible k-points) on 4 vCPUs (Intel Xeon), summing to 29 s.", "BoltzTraP2, band interpolation and Boltzmann transport (8 atoms, 14 bands, 4,248 irreducible k-points): 56 s on 32 vCPUs (Intel Xeon).", "Together these used 3.5 vCPU-hours."]}}